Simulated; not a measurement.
{"formula": "CaLa5Pt6", "space_group": "Immm", "property": "plasma frequency and Fermi velocity", "method": {"name": "r²SCAN", "program": "The DFT code and BoltzTraP2 26.3.1", "known_error": "In our tests on 28 metals, its plasma frequencies missed the measured ones by 13% in the median and were mostly too high, most of all in the magnets Fe and FeSn, at 1.7 and 2.6 times the measured."}, "notes": ["BoltzTraP2 interpolated the bands from 2236 irreducible k-points. The sums over the Fermi surface are at 300 K, without spin–orbit coupling. The plasma frequency is Drude's, unscreened. All electrons are taken to have one mean free path λ, which isn't calculated. Correlations that make electrons heavier are left out."], "structure": {"cell": {"a": 5.153, "b": 7.261, "c": 15.355}, "sites": [["Ca", "2a", 0, 0, 0], ["La", "2d", 0.5, 0, 0.5], ["La", "4i", 0, 0, 0.33], ["La", "4j", 0.5, 0, 0.1564], ["Pt", "4h", 0, 0.2319, 0.5], ["Pt", "8l", 0, 0.2563, 0.1715]], "relaxed_in": "r²SCAN", "starting_structure": "a calculated one from the Alexandria database"}, "values": {"plasma_frequency_eV": 4.41, "rms_fermi_velocity_1e5_m_per_s": 5.83, "resistivity_times_mean_free_path_1e-16_ohm_m2": 15.5, "lowest_plasma_frequency_eV": 3.96, "highest_plasma_frequency_eV": 4.76, "resistivity_times_mean_free_path_along_best_axis_1e-16_ohm_m2": 13.4, "resistivity_times_mean_free_path_along_worst_axis_1e-16_ohm_m2": 19.1}, "ground_state": {"method": "r²SCAN", "program": "dft", "energy_above_hull_meV_per_atom": 90, "magnetic_order": "none"}, "notes_on_the_results": {"notes": ["The plasma frequency is 4.76 eV along b, 4.48 along a and 3.96 along c, with a root mean square of 4.41. On their own k-mesh, these sums have 0.53 states per eV and atom at the Fermi level.", "The resistivity times λ is 13.4 × 10⁻¹⁶ Ω m² along b, 15.0 along a and 19.1 along c, with a harmonic mean of 15.5."]}, "run_times": {"this_property": ["r²SCAN single point with band energies, 11 runs (12 atoms, 160 k-points): from 12 s (bands at 50 k-points) to 59 s (bands at 903 k-points) on 16 vCPUs, summing to 7.4 min.", "BoltzTraP2, band interpolation and Boltzmann transport, 5 runs (12 atoms, 7 bands): from 7 s (50 irreducible k-points) to 41 s (2,236 irreducible k-points) on 4 vCPUs (AMD EPYC), summing to 74 s.", "Together these used 2.1 vCPU-hours."]}}